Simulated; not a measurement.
{"formula": "C14H8ClCuN5O4", "space_group": "Cc", "property": "band gap and magnetic moments under pressure", "method": {"name": "r²SCAN+rVV10, from cells of slightly less and more volume with the shape and atoms relaxed, at 0 K", "program": "dft", "known_error": "In our tests of r²SCAN on nine mostly stiff crystals without moments, the gap's dE/d ln V was on average 1.0 eV from the measured one and its dE/dP 7 meV per GPa, though a soft crystal's error per GPa can be many times that, and those tests say nothing of a magnet's slopes."}, "notes": ["Its molecules, chains or layers are only weakly bound to one another, so the modulus, and any slope per GPa, is rough.", "The remaining notes are on the crystal's structure and ground state.", "Without a U, the gap in r²SCAN+rVV10 of a compound with moments on an open d shell can be several times too narrow.", "r²SCAN+rVV10 can choose the wrong magnetic order, or give one to a crystal that really has none."], "caution": "Some of these results are doubtful; see the notes after them.", "structure": {"cell": {"a": 13.656, "b": 9.628, "c": 12.647, "beta": 121.57}, "sites": [["Cu", "4a", -0.0008, 0.2613, 0.0034], ["C", "4a", 0.0249, 0.2635, 0.4161], ["C", "4a", 0.0657, 0.4982, 0.8966], ["C", "4a", 0.0765, 0.3599, 0.3802], ["C", "4a", 0.0742, 0.0337, 0.2046], ["C", "4a", 0.0871, 0.1141, 0.8539], ["C", "4a", 0.2915, -0.0215, 0.6396], ["C", "4a", 0.2871, 0.1212, 0.6447], ["C", "4a", 0.3486, 0.0831, 0.0856], ["C", "4a", 0.3544, 0.2291, 0.07], ["C", "4a", 0.3435, 0.203, 0.6008], ["C", "4a", 0.4008, 0.0069, 0.5421], ["C", "4a", 0.4091, 0.2808, 0.0143], ["C", "4a", 0.4581, 0.0469, 0.9844], ["C", "4a", 0.4636, 0.1911, 0.9708], ["O", "4a", 0.1842, 0.4296, 0.7379], ["O", "4a", 0.1987, 0.3403, 0.1799], ["O", "4a", 0.3441, 0.5056, 0.2237], ["O", "4a", 0.3235, 0.4148, 0.3856], ["N", "4a", 0.0069, 0.4533, 0.9464], ["N", "4a", 0.0367, 0.1093, 0.1203], ["N", "4a", 0.0626, 0.1783, 0.9146], ["N", "4a", 0.1285, 0.0491, 0.7974], ["N", "4a", 0.4, 0.1465, 0.5526], ["H", "4a", 0.0304, 0.153, 0.4031], ["H", "4a", 0.1051, 0.4205, 0.8687], ["H", "4a", 0.1251, 0.3286, 0.3387], ["H", "4a", 0.243, 0.173, 0.6843], ["H", "4a", 0.251, 0.088, 0.175], ["H", "4a", 0.3129, 0.298, 0.1023], ["H", "4a", 0.3442, 0.3151, 0.6068], ["H", "4a", 0.4109, 0.3917, 0.0009], ["Cl", "4a", 0.2627, 0.459, 0.2566]], "relaxed_in": "r²SCAN+rVV10", "starting_structure": "a measured one from the Crystallography Open Database"}, "values": {"gap_slope_with_pressure_meV_per_GPa": -28.1, "gap_slope_with_log_volume_eV": 0.43, "least_direct_gap_slope_with_log_volume_eV": 0.7, "log_moment_slope_with_log_volume": null, "hydrostatic_bulk_modulus_GPa": 15.5}, "ground_state": {"method": "r²SCAN+rVV10", "program": "dft", "energy_above_hull_meV_per_atom": 501, "band_gap_eV": 1.94, "magnetic_order": "ferromagnetic", "kind_of_order_is_decided_in_this_method": false}, "notes_on_the_results": {"notes": ["With 2% less and more volume (steps of 0.02 in ln V), and the shape and atoms relaxed, in the same magnetic order, the pressure changes by +0.34 and −0.28 GPa, which is a bulk modulus of 15.5 GPa. Each 1% of volume changes a by 0.42%, b by 0.00% and c by 0.43%, and the angles too.", "The r²SCAN+rVV10 gap changes by −10 meV when squeezed and by +7 meV when stretched, so dE/d ln V is 0.43 eV and dE/dP is −28.1 meV per GPa.", "The least direct gap changes by −15 meV when squeezed and by +13 meV when stretched, so its dE/d ln V is 0.70 eV and its dE/dP is −45.2 meV per GPa.", "The moments are too weak for a slope, at 0.037 μB per atom. From the squeezed cell to the stretched one, the integral of the spin density's size is 0.036, 0.037 and 0.037 μB per atom.", "A slope of under 1 eV in the volume is within the method's error, so even its sign is unsure.", "The remaining notes are on the crystal's structure and ground state.", "Its volume ends 6% smaller than in the measured structure from which it began. The calculation leaves out thermal and zero-point expansion.", "The magnetic order is undecided, since the lowest states are too close to rank with confidence."]}, "run_times": {"this_property": ["r²SCAN+rVV10 relaxation in a fixed cell, 7 runs (66 atoms, 63 k-points, spin-polarised): from 1.8 min (1 step) to 13 min (10 steps) on 16 vCPUs (Intel Xeon), summing to 51 min.", "r²SCAN+rVV10 single point with band energies, 3 runs (66 atoms, 63 k-points, spin-polarised): from 1.8 min (bands at 26 k-points) to 3.6 min (bands at 25 k-points) on 16 vCPUs (Intel Xeon), summing to 7.4 min.", "Together these used 16 vCPU-hours."]}}